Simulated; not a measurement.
{"formula": "Hf3Ti3In2", "space_group": "Pmmm", "property": "Bader charges", "method": {"name": "r²SCAN, with Bader's analysis of the density", "program": "our DFT code", "known_error": "In our tests on over 100 crystals, our DFT code's and VASP's mean charges of an element differed by 0.01 e in the median, and by about 0.3 e at most, in perchlorates, where our DFT code's match a calculation with all the electrons."}, "notes": ["Sites are numbered by element in the order of the structure's list, and are given only where an element's atoms differ by 0.05 e or more.", "A Bader charge is not an oxidation state: in a salt it's usually smaller, and in an alloy it also counts how the atoms share the space.", "Our own script averages the atoms' charges, and gives any maximum of the density on a bond between two like atoms of a non-metal or metalloid to those atoms.", "Electrons between the atoms, as in an electride, count as an atom's unless the density has a maximum there.", "The values leave out spin–orbit coupling."], "caution": "The crystal's structure or ground state is in some doubt; see the notes after the results.", "structure": {"cell": {"a": 4.32, "b": 4.357, "c": 8.493}, "sites": [["Hf", "1a", 0, 0, 0], ["Hf", "2r", 0, 0.5, 0.2601], ["Ti", "1c", 0, 0, 0.5], ["Ti", "1f", 0.5, 0.5, 0], ["Ti", "1h", 0.5, 0.5, 0.5], ["In", "2s", 0.5, 0, 0.2554]], "relaxed_in": "r²SCAN", "starting_structure": "a calculated one from the Alexandria database"}, "values": {"mean_charges_e": {"Hf": 0.35, "Ti": 0.6, "In": -1.43}, "charges_of_unlike_sites_e": {"Ti1": 0.59, "Ti2": 0.63, "Ti3": 0.57}, "mean_basin_volumes_Å3": {"Hf": 20.4, "Ti": 15.0, "In": 26.8}}, "ground_state": {"method": "r²SCAN", "program": "our DFT code", "energy_above_hull_meV_per_atom": 18, "magnetic_order": "ferrimagnetic"}, "notes_on_the_results": {"notes": ["The remaining notes are on the crystal's structure and ground state.", "Only some starts reach its moments, and DFT often gives such a metal moments that the real one lacks, so this one's may not be real."]}, "run_times": {"this_property": ["Our DFT code, r²SCAN single point with Bader charges (8 atoms, 512 k-points, spin-polarised): 36 s on 16 vCPUs (AMD EPYC)."]}}